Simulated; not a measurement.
{"formula": "Ba2Cu2FeF12", "space_group": "P-1", "property": "relaxed structure and formation energy", "method": {"name": "r²SCAN+U (U = 3 eV on Cu and 2.5 eV on Fe)", "program": "dft", "known_error": "On oxides, oxysalts and halides of mono- and divalent Cu in our tests, each left out of the fit of its elements' energies, it missed measured formation enthalpies by 0.02 eV per atom on average. Its competing phases and elements may have used one too. Put on one zero, their energies agreed within 0.13 meV per atom in nine of ten, but about one magnetic run in fifty ended in another state."}, "notes": ["A learned potential took the relaxation's first steps, and DFT finished it. No distortion of lower symmetry was looked for, except any that an order of spins or orbitals brings, so the crystal may be unstable against one.", "The hull is built from a list of measured and predicted phases of these elements, in the same method. Most of those were relaxed by a learned potential and then loosely by DFT, which in a few left the potential's cell as it was.", "The energies of the metals with a U, and of O₂, F₂ and Cl₂, each have a shift that is fitted to measured formation enthalpies.", "In our tests on fluorides of Cr and Co, the method favoured the metal's higher valence by about 0.2 eV per metal atom, which bears on the energy above the hull.", "A label such as F1 counts that element's sites, in the structure's order.", "The formation energy is relative to bcc Ba, Cu's fitted energy, Fe's fitted energy and F₂'s fitted energy.", "Our list of phases has no other structure of this formula, so none was compared.", "Its gap is called direct or indirect in the zone of the magnetic cell, which is twice as large as the crystal's primitive cell and folds its bands.", "In our tests on five chlorides and bromides, the gap in r²SCAN with a U was up to 1.5 eV too narrow. We have tested no fluoride, whose gap may be several eV too narrow.", "r²SCAN+U can choose the wrong magnetic order, or give one to a crystal that really has none.", "Where Cu is beyond divalent, the gap and the moments can be false: r²SCAN with a U gave both to LaCuO₃, whose films are paramagnetic metals (Wang et al., arXiv:2504.07369, 2025)."], "caution": "Some of these results are doubtful; see the notes after them.", "values": {"formation_energy_eV_per_atom": -2.865, "energy_above_hull_meV_per_atom": 0, "band_gap_eV": 0.12, "gap_is_direct": false, "least_direct_gap_eV": 0.18, "density_g_per_cm3": 5.04, "volume_Å3_per_atom": 13.29, "magnetic_order": "antiferromagnetic", "kind_of_order_is_decided_in_this_method": false, "net_moment_μB_per_formula_unit": 0.0, "dimensions_of_bonding": 3, "is_polar": false, "nearest_neighbours_Å": {"Cu–F": 1.86, "Fe–F": 1.9, "Ba–F": 2.7}, "neighbours": {"Ba": "12 F at 2.70 to 3.11 Å [BaF₁₂ anticuboctahedron]", "Cu": "6 F at 1.86 to 2.02 Å [CuF₆ octahedron, angles 80 to 98°]", "Fe": "6 F (2 at 1.90, 2 at 1.95 and 2 at 1.96 Å) [FeF₆ octahedron]", "F1": "1 Fe at 1.90 Å and 2 Ba at 2.77 and 2.81 Å", "F2": "1 Fe at 1.96 Å, 1 Cu at 1.97 Å (Fe–F–Cu 129°) and 2 Ba at 3.03 and 3.11 Å", "F3": "2 Cu at 1.98 and 2.02 Å (100° apart) and 2 Ba at 2.85 and 2.86 Å", "F4": "1 Cu at 1.87 Å and 3 Ba (1 at 2.90, 1 at 2.94 and 1 at 2.99 Å)", "F5": "1 Fe at 1.95 Å, 1 Cu at 1.97 Å (Fe–F–Cu 131°) and 1 Ba at 2.81 Å", "F6": "1 Cu at 1.86 Å and 2 Ba at 2.70 Å"}, "shortest_distances_of_other_pairs_Å": {"Cu–Cu": 3.06, "Cu–Fe": 3.55, "Ba–Cu": 3.63, "Ba–Fe": 3.92}, "lowest_mixture_of_other_formulas": [{"formula": "Ba3Cu2F12", "space_group": "Pnnm", "share_of_atoms": 0.5, "formation_energy_eV_per_atom": -3.053, "structure_is_by_analogy": true}, {"formula": "BaFeF5", "space_group": "P2_1/c", "share_of_atoms": 0.206, "formation_energy_eV_per_atom": -3.359, "structure_is_from": "the Materials Project"}, {"formula": "CuF2", "space_group": "P2_1/c", "share_of_atoms": 0.176, "formation_energy_eV_per_atom": -1.878, "structure_is_from": "the Materials Project"}, {"formula": "FeF3", "space_group": "R-3c", "share_of_atoms": 0.118, "formation_energy_eV_per_atom": -2.638, "structure_is_from": "the Materials Project"}], "energy_above_that_mixture_meV_per_atom": -5}, "structure": {"cell": {"a": 5.314, "b": 6.878, "c": 7.366, "alpha": 64.56, "beta": 70.17, "gamma": 73.89}, "sites": [["Ba", "2i", 0.2093, 0.2943, 0.2664], ["Cu", "2i", 0.4402, 0.7245, 0.3353], ["Fe", "1a", 0, 0, 0], ["F", "2i", 0.0407, 0.7157, 0.0031], ["F", "2i", 0.0941, 0.8868, 0.266], ["F", "2i", 0.2554, 0.4666, 0.543], ["F", "2i", 0.3266, 0.8449, 0.5392], ["F", "2i", 0.3777, 0.0201, 0.8485], ["F", "2i", 0.4774, 0.3997, 0.8616]], "relaxed_in": "r²SCAN+U (U = 3 eV on Cu and 2.5 eV on Fe)", "before_relaxation": {"source": "a guess, made by putting other elements into another crystal's structure, and relaxing or resizing it with learned potentials", "space_group": "P-1", "cell": {"a": 5.296, "b": 6.835, "c": 7.371, "alpha": 64.79, "beta": 70.48, "gamma": 73.67}, "sites": [["Ba", "2i", 0.209, 0.2956, 0.2645], ["Cu", "2i", 0.4445, 0.7206, 0.3388], ["Fe", "1a", 0, 0, 0], ["F", "2i", 0.0422, 0.7129, 0.0072], ["F", "2i", 0.106, 0.8922, 0.2599], ["F", "2i", 0.2467, 0.4622, 0.5435], ["F", "2i", 0.3243, 0.8435, 0.5433], ["F", "2i", 0.3731, 0.0191, 0.8455], ["F", "2i", 0.4692, 0.4049, 0.8589]]}}, "notes_on_the_results": {"notes": ["The relaxed crystal is itself among the listed phases, one built by analogy with a form of Ba₂Cu₂VF₁₂.", "The magnetic order is undecided, since the lowest states are too close to rank with confidence.", "Occupations of the d shells' natural orbitals, out of 1 for each spin, with U = 3 eV on Cu and 2.5 eV on Fe: Cu, majority 1.00, 0.99 × 4 and minority 1.00, 0.99 × 2, 0.71, 0.31; Fe, majority 0.99 × 5 and minority 0.22, 0.19, 0.09, 0.08, 0.07.", "The electrons with a U may settle in several states, and this is the lowest that a search found in this cell."]}, "run_times": {"relaxation_and_ground_state": ["The learned potential PET-OMat, first guess at the structure, which DFT may not use (17 atoms): 12 s on 4 vCPUs (AMD EPYC).", "r²SCAN+U single point, 25 runs: from 8 s (17 atoms, 45 k-points, spin-polarised) to 79 s (34 atoms, 48 k-points, spin-polarised, light settings) on 16 vCPUs (AMD EPYC), summing to 10 min.", "r²SCAN+U search for the lowest filling of the orbitals, 2 runs (spin-polarised, light settings): 30 s (34 atoms, 6 k-points) and 65 s (17 atoms, 12 k-points) on 4 vCPUs (AMD EPYC).", "r²SCAN+U relaxation, 3 runs (spin-polarised): from 34 s (17 atoms, 96 k-points, 5 steps) to 65 s (34 atoms, 48 k-points, 5 steps) on 16 vCPUs (AMD EPYC), summing to 2.4 min.", "r²SCAN+U single point with band energies, 3 runs (34 atoms, 105 k-points, spin-polarised): from 79 s (bands at 30 k-points) to 3.0 min (bands at 174 k-points) on 16 vCPUs (AMD EPYC), summing to 5.8 min.", "Together these used 5.1 vCPU-hours."]}}